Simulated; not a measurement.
{"formula": "Sr2Ag3Au", "space_group": "Fmmm", "property": "electric field gradients and quadrupole couplings", "method": {"name": "r²SCAN", "program": "dft", "known_error": "These runs use's own PAW data, which differ from the ground state's."}, "notes": ["The gradients are for atoms at rest. Vzz is the tensor's principal value of largest size. A coupling is the size of eQVzz/h, for the isotope's tabulated quadrupole moment Q (Stone, IAEA, INDC(NDS)-0833, 2021). A site's number counts its element's sites in the structure's order.", "Spin–orbit coupling is left out, which can move the gradients at and beside Au. In our tests it moved some heavy elements' by next to nothing, and Bi's in Bi₂Se₃ by over half."], "caution": "Some of these results are doubtful; see the notes after them.", "values": {"sites": {"Sr1": {"Vzz_1e21_V_per_m2": -0.71, "asymmetry": 0.83, "isotope": "87Sr", "quadrupole_coupling_size_MHz": 5.22, "highest_NQR_line_MHz": 0.82}, "Sr2": {"Vzz_1e21_V_per_m2": null}, "Ag1": {"Vzz_1e21_V_per_m2": 9.2, "asymmetry": 0.07}, "Ag2": {"Vzz_1e21_V_per_m2": 9.01, "asymmetry": 0.08}, "Au": {"Vzz_1e21_V_per_m2": 21.1, "asymmetry": 0.0, "Vzz_axis": "along a", "isotope": "197Au", "quadrupole_coupling_size_MHz": 280, "highest_NQR_line_MHz": 140}}}, "structure": {"cell": {"a": 8.055, "b": 9.507, "c": 16.456}, "sites": [["Sr", "8f", 0.25, 0.25, 0.25], ["Sr", "8g", 0.2473, 0, 0], ["Ag", "8i", 0, 0, 0.3342], ["Ag", "16m", 0, 0.2485, 0.417], ["Au", "8i", 0, 0, 0.1667]], "relaxed_in": "r²SCAN", "starting_structure": "a calculated one from the Alexandria database"}, "ground_state": {"method": "r²SCAN", "program": "dft", "energy_above_hull_meV_per_atom": 15, "magnetic_order": "none"}, "notes_on_the_results": {"notes": ["In 10²¹ V/m², Vzz comes out as −0.67 (asymmetry 0.88) at Sr2. That isn't given as a value, since it changes much with the k-points.", "At Au, a coarser mesh of k-points changes the gradient by 6%.", "By Löwdin's projections in the DFT code, Au's d orbitals hold 9.76 electrons, and dxy + dx²−y² − (dxz + dyz)/2 − dz² is −0.02, with z along the axis of Vzz. These counts move charge from anions to cations, so they compare only between sites with like neighbours, and to about 0.03 electron. A positive imbalance makes Vzz more positive, but uneven p orbitals, which aren't counted, often outweigh it.", "The gradient at Au is less sure than the known error says. Those of linear gold(I) were 11 to 38% too small, and those of square-planar gold(III) up to 1.9 mm/s off, most of all where the measured one is near zero.", "At Sr1, Ag1 and Ag2, a coarser mesh of k-points may change the gradient by up to a quarter, or by 0.04 × 10²¹ V/m² where it is small.", "Where the asymmetry is near 1, Vzz's sign and axis say little.", "The remaining notes are on the crystal's structure and ground state.", "Another structure of this formula, one from Alexandria in space group Cm, lies 13 meV per atom below the crystal."]}, "run_times": {"this_property": ["r²SCAN single point with electric field gradients (12 atoms, 600 k-points): 58 s on 4 vCPUs (Intel Xeon).", "r²SCAN single point with electric field gradients on a coarser k-mesh as a check (12 atoms, 288 k-points): 84 s on 4 vCPUs (Intel Xeon).", "r²SCAN single point (12 atoms, 288 k-points): 9 s on 16 vCPUs (AMD EPYC).", "Together these used 12 vCPU-minutes."]}}